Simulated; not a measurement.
{"formula": "BaSrRh2In4", "space_group": "Amm2", "property": "electric field gradients and quadrupole couplings", "method": {"name": "r²SCAN", "program": "dft", "known_error": "In our tests on 74 crystals, 83 quadrupole couplings of various elements lay typically 10% from the measured ones, and within 25% four times in five, though small ones can be far off."}, "notes": ["The gradients are for atoms at rest. Vzz is the tensor's principal value of largest size. A coupling is the size of eQVzz/h, for the isotope's tabulated quadrupole moment Q (Stone, IAEA, INDC(NDS)-0833, 2021). A site's number counts its element's sites in the structure's order.", "Spin–orbit coupling is left out, which can move the gradients at and beside In. In our tests it moved some heavy elements' by next to nothing, and Bi's in Bi₂Se₃ by over half."], "caution": "Some of these results are doubtful; see the notes after them.", "structure": {"cell": {"a": 8.031, "b": 4.465, "c": 11.202}, "sites": [["Ba", "2a", 0, 0, 0], ["Sr", "2b", 0.5, 0, 0.1072], ["Rh", "2a", 0, 0, 0.2678], ["Rh", "2b", 0.5, 0, 0.8355], ["In", "4c", 0.1989, 0, 0.7157], ["In", "4c", 0.3085, 0, 0.3899]], "relaxed_in": "r²SCAN", "starting_structure": "a calculated one from the Open Quantum Materials Database"}, "values": {"sites": {"Ba": {"Vzz_1e21_V_per_m2": 5.71, "asymmetry": 0.41, "isotope": "137Ba", "quadrupole_coupling_size_MHz": 32.6, "highest_NQR_line_MHz": 16.8}, "Sr": {"Vzz_1e21_V_per_m2": -5.98, "asymmetry": 0.96, "isotope": "87Sr", "quadrupole_coupling_size_MHz": 44.1, "highest_NQR_line_MHz": 6.77}, "Rh1": {"Vzz_1e21_V_per_m2": 8.61, "asymmetry": 0.11}, "Rh2": {"Vzz_1e21_V_per_m2": 5.73, "asymmetry": 0.26}, "In1": {"Vzz_1e21_V_per_m2": 9.59, "asymmetry": 0.32, "Vzz_axis": "at 72° to its shortest bond (to Rh)", "isotope": "115In", "quadrupole_coupling_size_MHz": 179, "highest_NQR_line_MHz": 29.6}, "In2": {"Vzz_1e21_V_per_m2": 9.88, "asymmetry": 0.23, "Vzz_axis": "at 74° to its shortest bond (to Rh)", "isotope": "115In", "quadrupole_coupling_size_MHz": 184, "highest_NQR_line_MHz": 30.6}}}, "ground_state": {"method": "r²SCAN", "program": "dft", "energy_above_hull_meV_per_atom": 5, "magnetic_order": "none"}, "notes_on_the_results": {"notes": ["By Löwdin's projections, In1's p orbital along the axis of Vzz holds 0.65 electrons, and the two across it 0.69 each on average; In2's p orbital along the axis of Vzz holds 0.67 electrons, and the two across it 0.69 each on average. These counts move charge from anions to cations, so they compare only between sites with like neighbours, and to about 0.03 electron. In our tests an imbalance of under 0.2 electron followed the gradient poorly.", "At Ba, Sr, Rh1 and Rh2, a coarser mesh of k-points may change the gradient by up to a quarter, or by 0.04 × 10²¹ V/m² where it is small.", "Where the asymmetry is near 1, Vzz's sign and axis say little."]}, "run_times": {"this_property": ["r²SCAN single point with electric field gradients, 2 runs (8 atoms): 21 s (960 k-points) and 41 s (1,920 k-points) on 16 vCPUs (AMD EPYC).", "r²SCAN single point (8 atoms, 480 k-points): 55 s on 4 vCPUs (AMD EPYC).", "Together these used 20 vCPU-minutes."]}}